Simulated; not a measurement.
{"formula": "CeRh3B", "space_group": "Pm-3m", "property": "magnetic moments under pressure", "method": {"name": "r²SCAN, from cells of slightly less and more volume with the shape and atoms relaxed, at 0 K", "program": "dft", "known_error": "In our tests of r²SCAN on three strongly magnetic metals, the net moment's fall with pressure was within 12% of the measured one in two of them, but three times too small in YFe₂, and in 29 crystals whose d ln m/d ln V was 1 or more, another meta-GGA found no magnetic order in half, and typically differed by a factor of two in the rest."}, "notes": ["The remaining notes are on the crystal's structure and ground state.", "r²SCAN leaves the 4f electron of trivalent Ce at the Fermi level, which can make an insulator a metal. A partly filled 4f shell has several states in r²SCAN, and a calculation can end in one that is up to 0.1 eV per atom above the lowest."], "caution": "Some of these results are doubtful; see the notes after them.", "values": {"log_moment_slope_with_log_volume": 6.52, "hydrostatic_bulk_modulus_GPa": 195}, "structure": {"cell": {"a": 4.208}, "sites": [["Ce", "1a", 0, 0, 0], ["Rh", "3c", 0, 0.5, 0.5], ["B", "1b", 0.5, 0.5, 0.5]], "relaxed_in": "r²SCAN", "starting_structure": "a measured one from the Crystallography Open Database"}, "ground_state": {"method": "r²SCAN", "program": "dft", "energy_above_hull_meV_per_atom": 0, "magnetic_order": "ferromagnetic", "kind_of_order_is_decided_in_this_method": false}, "notes_on_the_results": {"notes": ["With 2% less and more volume (steps of 0.02 in ln V), and the shape and atoms relaxed, in the same magnetic order, the pressure changes by +4.08 and −3.71 GPa, which is a bulk modulus of 195 GPa.", "The integral of the spin density's size, which is 0.10 μB per atom, changes by −12.10% when squeezed and by +13.97% when stretched, so d ln m/d ln V is 6.52. The net moment changes by −0.011 and +0.011 μB per formula unit.", "Its elastic constants didn't settle whether the structure is mechanically stable, and these results are for it with its symmetry kept.", "The remaining notes are on the crystal's structure and ground state.", "The magnetic order is undecided, since the lowest states are too close to rank with confidence. DFT often gives a metal weak moments that the real one lacks, so this one's may not be real."]}, "run_times": {"this_property": ["r²SCAN relaxation in a fixed cell, 3 runs (5 atoms, 1,372 k-points, spin-polarised, 1 step): 15 to 19 s each on 16 vCPUs (AMD EPYC), summing to 51 s."]}}